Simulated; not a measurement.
{"formula": "K3Sm2ErO6", "space_group": "C2/m", "property": "relaxed structure and formation energy", "method": {"name": "r²SCAN", "program": "our DFT code", "known_error": "On compounds of trivalent lanthanides with 4f in the core in our tests, it missed measured volumes by 1.5% and five formation enthalpies by 0.1 eV per atom on average. Its competing phases and elements may have used any of our builds. Put on one zero, their energies agreed within 0.13 meV per atom in nine of ten, but about one magnetic run in fifty ended in another state."}, "notes": ["A learned potential took the relaxation's first steps, and DFT finished it. No distortion of lower symmetry was looked for, except any that an order of spins or orbitals brings, so the crystal may be unstable against one.", "The hull is built from a list of measured and predicted phases of these elements, in the same method. Most of those were relaxed by a learned potential and then loosely by DFT, which in a few left the potential's cell as it was.", "A label such as K1 counts that element's sites, in the structure's order.", "Our list of phases has no other structure of this formula, so none was compared.", "Sm and Er are calculated as trivalent, with their 4f electrons held in the core, so those moments and levels are left out. Their PAW files are pslibrary's, regenerated with an added f projector that was set by agreement with VASP.", "Holding 4f in the core leaves false steps in formation energy from one lanthanide to the next. In our tests against measurement, and relative to La₂O₃, the sesquioxides in plain r²SCAN are bound too weakly by 0.4 eV for each Pr, 0.25 for Nd and 0.1 for Sm, and too strongly by up to 0.1 for Tb to Er and 0.2 for Tm. Gd's and Lu's, with 4f in the valence, are 0.15 and 0.2 too weak on that scale. The steps are smaller in alloys. The energy above the hull mostly cancels these steps. A frozen 4f shell overstates the lanthanides' contraction. In our r²SCAN tests against measured cells, insulators' volumes were typically 2% too large with Pr or Nd and 1 to 2% too small with Dy to Tm, against 0.5% too large with Y, La or Lu. Sm's empty 4f level may really lie below the conduction band, and narrow the gap.", "The gap in r²SCAN is usually too narrow, unless a real 4f level lies inside it."], "structure": {"cell": {"a": 6.078, "b": 10.528, "c": 6.533, "beta": 108.03}, "sites": [["K", "2a", 0, 0, 0], ["K", "4g", 0, 0.335, 0], ["Sm", "4h", 0, 0.1667, 0.5], ["Er", "2d", 0, 0.5, 0.5], ["O", "4i", 0.2391, 0, 0.6882], ["O", "8j", 0.2244, 0.3382, 0.6885]], "relaxed_in": "r²SCAN", "before_relaxation": {"source": "a calculated one from the Alexandria database", "space_group": "C2/m", "cell": {"a": 6.132, "b": 10.621, "c": 6.605, "beta": 108.03}, "sites": [["K", "2a", 0, 0, 0], ["K", "4g", 0, 0.3348, 0], ["Sm", "4h", 0, 0.1667, 0.5], ["Er", "2d", 0, 0.5, 0.5], ["O", "4i", 0.2381, 0, 0.6869], ["O", "8j", 0.2246, 0.3379, 0.6873]]}}, "values": {"formation_energy_eV_per_atom": -2.963, "energy_above_hull_meV_per_atom": 5, "band_gap_eV": 4.32, "gap_is_direct": false, "least_direct_gap_eV": 4.42, "density_g_per_cm3": 5.69, "volume_Å3_per_atom": 16.56, "magnetic_order_without_4f_moments": "none", "dimensions_of_bonding": 3, "is_polar": false, "nearest_neighbours_Å": {"Er–O": 2.29, "Sm–O": 2.37, "K–O": 2.77}, "neighbours": {"K1": "6 O (4 at 2.78 and 2 at 2.85 Å) [KO₆ octahedron, angles 76 to 104°]", "K2": "6 O (2 at 2.77, 2 at 2.78 and 2 at 2.86 Å) [KO₆ octahedron, angles 76 to 103°]", "Sm": "6 O at 2.37 Å [SmO₆ octahedron, angles 80 to 98°]", "Er": "6 O at 2.29 Å [ErO₆ octahedron, angles 84 to 96°]", "O1": "1 Er at 2.29 Å, 2 Sm at 2.37 Å and 3 K (2 at 2.77 and 1 at 2.85 Å)", "O2": "1 Er at 2.29 Å, 2 Sm at 2.37 Å and 3 K (2 at 2.78 and 1 at 2.86 Å)"}, "shortest_distances_of_other_pairs_Å": {"K–K": 3.47, "Sm–Sm": 3.51, "Sm–Er": 3.51, "K–Er": 3.7, "K–Sm": 3.71}, "lowest_mixture_of_other_formulas": [{"formula": "KSmO2", "space_group": "R-3m", "share_of_atoms": 0.667, "formation_energy_eV_per_atom": -2.912, "structure_is_from": "the Materials Project"}, {"formula": "KErO2", "space_group": "R-3m", "share_of_atoms": 0.333, "formation_energy_eV_per_atom": -3.078, "structure_is_from": "the Materials Project"}], "energy_above_that_mixture_meV_per_atom": 5}, "notes_on_the_results": {"notes": ["Through its 6 O, Sm shares edges with 3 Sm and 3 Er. Through its 6 O, Er shares edges with 6 Sm. That count leaves out K.", "The formation energy is relative to bcc K, rhombohedral Sm, hcp Er (taken without spin, though weak 5d moments would lower that metal by about 20 meV per atom in r²SCAN with 4f frozen) and O₂ molecules.", "No moments survive from a start with parallel spins.", "The band gap is indirect, from Γ to the zone-boundary point k = (0, 1, 0). The least direct gap lies at the zone-boundary point k = (0.5, 0.5, −0.5). Here k is in the reciprocal axes of the conventional cell."]}, "run_times": {"relaxation_and_ground_state": ["The learned potential PET-OMat, first guess at the structure, which DFT may not use (12 atoms): 11 s on 4 vCPUs (AMD EPYC).", "Our DFT code, r²SCAN single point, 2 runs (12 atoms): 16 s (48 k-points, spin-polarised) and 23 s (192 k-points) on 4 vCPUs (Intel Xeon).", "Our DFT code, r²SCAN relaxation (12 atoms, 48 k-points, 5 steps): 26 s on 4 vCPUs (Intel Xeon).", "Our DFT code, r²SCAN single point with band energies (12 atoms, 48 k-points, bands at 118 k-points): 10 s on 16 vCPUs (Intel Xeon).", "Our DFT code, r²SCAN single point with band energies, 2 runs (12 atoms, 48 k-points): 15 s (bands at 36 k-points) and 22 s (bands at 63 k-points) on 4 vCPUs (Intel Xeon).", "Together these used 10 vCPU-minutes."]}}